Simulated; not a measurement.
{"formula": "LaCo5", "space_group": "Imma", "property": "relaxed structure and formation energy", "method": {"name": "r²SCAN", "program": "dft", "known_error": "On magnetic metals in our tests, it missed measured formation enthalpies by 0.08 eV per atom and volumes by 2% on average. Its competing phases and elements may have used one too. Put on one zero, their energies agreed within 0.13 meV per atom in nine of ten, but about one magnetic run in fifty ended in another state."}, "notes": ["The hull is built from a list of measured and predicted phases of these elements, in the same method. Most of those were relaxed by a learned potential and then loosely by DFT, which in a few left the potential's cell as it was.", "In our tests the cohesive energies of 22 transition metals missed by 0.4 eV per atom on average, and a compound carries its elements' errors in proportion.", "The states at the Fermi level are averaged over about 0.1 eV.", "A label such as Co1 counts that element's sites, in the structure's order.", "The formation energy is relative to double hcp La and ferromagnetic fcc Co (lower in r²SCAN than its usual form).", "r²SCAN puts the magnetic metals Cr, Fe and Co too low in energy beside many of their compounds, so one that has been made can seem unstable, most of all where that element is among its competing phases. In our tests, the formation energies of CoSb, Co₂P, Zr₂Co, HfCo₂, FeGe, FeSi and Cr₃Si lay about 0.1 to 0.2 eV per atom above measured ones, but those of Pt's alloys with Cr or Fe (CrPt₃, FePt, FePt₃ and Fe₃Pt) lay about as far below.", "r²SCAN can give a metal moments that are too large, or that the real one lacks, and can choose the wrong order."], "structure": {"cell": {"a": 7.782, "b": 8.913, "c": 5.07}, "sites": [["La", "4e", 0, 0.25, 0.7221], ["Co", "4c", 0.25, 0.25, 0.25], ["Co", "8f", 0.2561, 0, 0], ["Co", "8h", 0, 0.0885, 0.2051]], "relaxed_in": "r²SCAN", "before_relaxation": {"source": "a calculated one from the Materials Project", "space_group": "Imm2", "cell": {"a": 7.923, "b": 8.761, "c": 5.054}, "sites": [["La", "2a", 0, 0, 0], ["La", "2b", 0, 0.5, 0.4794], ["Co", "4c", 0.2419, 0, 0.4926], ["Co", "4d", 0, 0.18, 0.518], ["Co", "4d", 0, 0.344, 0.9709], ["Co", "8e", 0.2439, 0.2498, 0.2434]]}}, "values": {"formation_energy_eV_per_atom": 0.04, "energy_above_hull_meV_per_atom": 65, "cohesive_energy_eV_per_atom": 4.55, "band_gap_eV": 0.0, "states_at_fermi_level_per_eV_per_atom": 0.78, "unenhanced_sommerfeld_coefficient_mJ_per_K2_per_mol_of_atoms": 1.84, "density_g_per_cm3": 8.19, "volume_Å3_per_atom": 14.65, "magnetic_order": "ferromagnetic", "kind_of_order_is_decided_in_this_method": true, "net_moment_μB_per_formula_unit": 7.7, "dimensions_of_bonding": 3, "is_polar": false, "nearest_neighbours_Å": {"Co–Co": 2.38, "La–Co": 2.84}, "neighbours": {"La": "18 Co at 2.84 to 3.31 Å and 2 La at 3.90 Å", "Co1": "8 Co (4 at 2.43 and 4 at 2.56 Å) and 4 La (2 at 3.08 and 2 at 3.31 Å) [icosahedron]", "Co2": "8 Co (2 at 2.38, 4 at 2.54 and 2 at 2.56 Å) and 4 La (2 at 3.14 and 2 at 3.30 Å)", "Co3": "8 Co at 2.38 to 2.88 Å and 3 La (1 at 2.84, 1 at 2.99 and 1 at 3.04 Å)"}, "lowest_mixture_of_other_formulas": [{"formula": "LaCo13", "space_group": "Fm-3c", "share_of_atoms": 0.778, "formation_energy_eV_per_atom": -0.012, "structure_is_from": "the Materials Project"}, {"formula": "LaCo", "space_group": "P6_3/mmc", "share_of_atoms": 0.222, "formation_energy_eV_per_atom": -0.07, "structure_is_from": "our own calculations"}], "energy_above_that_mixture_meV_per_atom": 65}, "measured": ["Measured at an unlisted temperature, in space group P6/mmm: a = 5.109 Å and c = 3.970 Å (Kuijpers, Journal of the Less-Common Metals 27, 27, 1972; COD 1524765). The relaxed volume is 2.0% smaller. The relaxed crystal is less symmetric than the measured one: its cell's shape differs by strains of up to 1.4%, and its atoms are displaced by up to 0.23 Å. The measured crystal has half as many atoms in its primitive cell.", "The measured net moment is 8.46 μB per formula unit, at 4.2 K, by magnetisation measurements, for the crystal whose published structure has space group P6/mmm (quoted by Moze et al., Physical Review B, 1996).", "The measured Curie temperature is 840 K, for the crystal whose published structure has space group P6/mmm (quoted by Shen et al., Journal of Applied Physics, 2011).", "The measured bulk modulus is 104 GPa, fitted across a slight collapse near 10 GPa, at room temperature, by x-ray diffraction under pressure, on a powder, for the crystal whose published structure has space group P6/mmm (Stillwell et al., arXiv:1511.03192, 2015).", "The measured slope of the bulk modulus with pressure is 4.3, fitted across a slight collapse near 10 GPa, at room temperature, by x-ray diffraction under pressure, on a powder, for the crystal whose published structure has space group P6/mmm (Stillwell et al., arXiv:1511.03192, 2015).", "A measured moment includes the orbital part, which a calculation without spin–orbit coupling leaves out.", "Measured on LaCo5 (CaCu5 type, P6/mmm): density 7.983 g/cm³ (X-ray density).", "Measured on LaCo5 (P6/mmm): density 8.03 g/cm³ (approximate).", "Measured on LaCo5 (P6/mmm): density 8.03 g/cm³ (X-ray density).", "Measured on LaCo5 (CaCu5 type, P6/mmm): saturation moment per atom 1.18 μB (4.2 K).", "Measured on LaCo5 (P6/mmm): saturation moment per atom 1.22 μB.", "Measured on LaCo5 (CaCu5 type, P6/mmm): saturation moment per atom 1.18 μB.", "Measured on LaCo5 (P6/mmm): volume 14.96 Å³/atom (diffraction)."], "notes_on_the_results": {"notes": ["DFT reaches this structure both by itself and after a learned potential has taken the relaxation's first steps. No distortion of lower symmetry was looked for, except any that an order of spins or orbitals brings, so the crystal may be unstable against one.", "The crystal's relaxation began in space group Imm2 with 12 atoms in the primitive cell, and ended within 0.03 Å of the higher symmetry of space group Imma.", "Another structure of this formula, one from the Materials Project in space group Cccm, lies 2 meV per atom above the crystal, which counts as a tie, and has nearly the same volume.", "The relaxed crystal is itself among the listed phases, one from the Materials Project, and the Materials Project or the COD lists a sample in its space group."]}, "run_times": {"relaxation_and_ground_state": ["The learned potential PET-OMat, first guess at the structure, which DFT may not use (12 atoms): 9 s on 4 vCPUs (AMD EPYC).", "r²SCAN single point, 3 runs (12 atoms): from 28 s (288 k-points, light settings) to 33 s (72 k-points, spin-polarised) on 4 vCPUs (AMD EPYC), summing to 94 s.", "r²SCAN single point, 14 runs (spin-polarised): from 19 s to 2.3 min (both of those: 12 atoms, 288 k-points, light settings) on 16 vCPUs, summing to 13 min.", "r²SCAN relaxation, 6 runs (spin-polarised): from 42 s (12 atoms, 96 k-points, 9 steps) to 8.0 min (24 atoms, 135 k-points, 19 steps) on 16 vCPUs (AMD EPYC), summing to 17 min.", "r²SCAN single point, 4 runs (spin-polarised, light settings): from 70 s (12 atoms, 288 k-points) to 7.5 min (24 atoms, 144 k-points) on 16 vCPUs (AMD EPYC), summing to 14 min.", "r²SCAN relaxation, with its SCF unconverged (12 atoms, 256 k-points, spin-polarised): 2.7 min on 16 vCPUs (AMD EPYC).", "r²SCAN relaxation (12 atoms, 256 k-points, spin-polarised, 16 steps): 41 min on 16 vCPUs (AMD EPYC).", "r²SCAN single point with band energies (12 atoms, 576 k-points, bands at 228 k-points, spin-polarised): 70 s on 16 vCPUs (AMD EPYC).", "Together these used 24 vCPU-hours."]}}